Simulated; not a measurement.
{"formula": "BaRh2Si9", "space_group": "C2/c", "property": "point defect", "of": {"defect": "B on Si's site", "site": ["Si", "4e", 0, 0.7504, 0.25]}, "method": {"name": "r²SCAN supercell at one k-point, searched from several starting structures in PBEsol, corrected for its size, and set against HSE06's band edges", "program": "VASP 6.6.1, with our DFT code for the band edges and the permittivity, and pydefect 0.10.1 for the correction", "known_error": "Twenty-four acceptors' levels were 0.26 eV from measured ones on average, and mostly too deep; formation energies were 0.5 eV off for Schottky and Frenkel pairs, nearly all in halides, and a like calculation of neutral oxygen vacancies was 0.8 eV off."}, "notes": ["This method can miss carriers that trap themselves on low-spin Co in its oxides, so it may miss one on Rh here, and a shallow level may in truth be deep.", "Only the nearest neighbours are listed, so longer bonds may be left out.", "The remaining notes are on the crystal's structure and ground state.", "In an intermetallic compound, boride, carbide or silicide of a transition metal, the gap in r²SCAN can be too wide as well as too narrow."], "values": {"host_band_gap_eV": 0.34, "stable_charges": [0, -1], "transition_levels": [{"charges": "0/-1", "above_valence_band_eV": 0.0, "below_conduction_band_eV": 0.34, "kind": "shallow acceptor"}], "formation_energy_with_fermi_level_at_valence_band_top_eV": {"0": 1.03, "-1": 1.03}, "formation_energy_with_fermi_level_in_mid_gap_eV": 0.86, "growth_for_these_energies": {"favours_the_defect": "most", "chemical_potentials_from_elements_at_0_K_eV": {"B": -0.36, "Si": 0.0}, "in_equilibrium_with": ["the phases into which the crystal would decompose, in its place", "elemental Si", "solid BaSi₂ from the Materials Project", "solid BaB₆ from the Materials Project"]}}, "structure": {"cell": {"a": 6.235, "b": 21.366, "c": 6.249, "beta": 90.36}, "sites": [["Ba", "4e", 0, 0.1869, 0.25], ["Rh", "4e", 0, 0.569, 0.25], ["Rh", "4e", 0, 0.9318, 0.25], ["Si", "4e", 0, 0.7504, 0.25], ["Si", "8f", 0.0006, 0.3402, 0.5248], ["Si", "8f", 0.1264, 0.0435, 0.1113], ["Si", "8f", 0.128, 0.4555, 0.3889], ["Si", "8f", 0.2267, 0.159, 0.7528]], "relaxed_in": "r²SCAN", "starting_structure": "a calculated one from the Materials Project"}, "ground_state": {"method": "r²SCAN", "program": "our DFT code", "energy_above_hull_meV_per_atom": 11, "magnetic_order": "none"}, "notes_on_the_results": {"notes": ["Charges from +1 to −1 were calculated, in a supercell of 96 atoms whose images lie 12.5 Å apart. There, at one mean-value k-point, away from Γ, VASP relaxed ten defect structures with PBEsol, and then, with r²SCAN, the best at each charge that the defect held. A relaxation stops, often at its first step in the second functional, once it is predicted to gain under 4 meV more in the first or 8 meV in the second, and that gain is counted. One that runs out of steps may have up to 50 meV left. The size correction (after Kumagai and Oba) uses a static permittivity of 30 to 45 by axis, from our DFT code's perturbation theory with r²SCAN. That functional gives this crystal a direct gap of only 0.30 eV, so the permittivity is a rough one, from a coarse k-mesh that avoids the points of high symmetry. Of three sites it is on the one that is lowest at a charge of −1, by 0.79 and 1.25 eV in PBEsol. Its other charges were started only there, and on another site its levels may differ. Of the five sites that Si has, only three were calculated.", "Aligned by the mean electrostatic potential, HSE06's valence-band top lies 0.20 eV below r²SCAN's, and its conduction-band bottom level with r²SCAN's, whose gap is 0.14 eV with the supercell's settings. Unless it is said below, a deep level stays put while those edges move, so its depth changes by that edge's shift.", "The level (0/−1) is shallow: no deeper state of its hole was found by a search that began in PBEsol, and a hydrogen-like model with a calculated band mass of 0.33 free-electron masses binds it by under 0.01 eV.", "At a charge of −1, it has 4 Si at 2.14 Å, where Si had 4 Si at 2.39 Å.", "These energies put the crystal 11 meV per atom above its competing phases of other formulas, which is within the functional's error, so it is taken as level with them, which narrows the chemical potentials' range or fixes them."]}, "run_times": {"this_property": ["Our DFT code, r²SCAN single point (24 atoms, 24 k-points): 6 s on 4 vCPUs (AMD EPYC 9R45).", "Our DFT code, HSE06 single point with band energies, 3 runs (24 atoms, 36 k-points): from 2.4 min (bands at 5 k-points) to 3.9 min (bands at 10 k-points) on 32 vCPUs, summing to 8.8 min.", "Our DFT code, r²SCAN single point with band energies (24 atoms, 48 k-points, bands at 4 k-points): 24 s on 4 vCPUs (Intel Xeon Platinum 8375C).", "Our DFT code, r²SCAN DFPT permittivity and Born charges with their ground state (24 atoms, 36 k-points): 35 min on 4 vCPUs (Intel Xeon).", "Our DFT code, r²SCAN DFPT Γ-point phonons with their ground state (24 atoms, 36 k-points): 3.8 min on one H100 GPU.", "pydefect, finite-size charge corrections, 9 runs: 2 to 4 s each on 4 vCPUs, summing to 25 s.", "Its runs, timed or not, include those on the perfect crystal, and any on an element, but not those behind its hull of competing phases."]}}